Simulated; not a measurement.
{"title": "On bare monoclinic HfO₂(-111), one Hf atom takes 1 HCOO", "sort": "removal by an acid", "process": "A model of a step in thermal atomic layer etching. Materials and reagents are varied systematically, so this pair needn't be a known or workable etch.", "surface": "bare monoclinic HfO₂(-111). The reacting atom is one of the top Hf atoms, chosen for its low coordination. It starts with 6 O as neighbours.", "notation": "Each energy is that of its equation's right side less the left, so it's negative where energy is released. What isn't in square brackets is a gas.", "series": [{"series": "On oxides, a metal atom takes 1 HCOO", "what_changes": "the surface", "here": "bare monoclinic HfO₂(-111)"}, {"series": "On bare monoclinic HfO₂(-111), one Hf atom takes 1 of an anionic ligand", "what_changes": "the ligand", "here": "HCOO"}, {"series": "On bare monoclinic HfO₂(-111), one Hf atom takes one HCOO after another", "what_changes": "their number", "here": 1}], "method": {"slab": "The slab was cut from the bulk crystal, with 3 trilayers, of which the lowest is held. Its back is bare and relaxed. For this record DFT relaxed all but the 36 held atoms of the slab's 108 (Hf₃₆O₇₂), in a periodic cell of 11.87 by 12.09 Å at 114° (1.31 nm²) that is 27.5 Å high.", "dft": "Plane-wave PAW DFT in our DFT code, with a cutoff of 570 eV (around which the plane waves fade out), the Γ point alone, Gaussian smearing of 0.02 eV and a dipole correction. Each gas is one molecule in a box, at the same cutoff. Structures were converged on r²SCAN+rVV10's own forces, to 0.03 eV/Å unless a doubt says otherwise, by our optimiser, in which a learned potential only chooses the next point. Each energy is then a single point with a search for lower electronic states, magnetic ones included. The values in HSE06-D3(BJ), rev-vdW-DF2, RPBE and ωB97M-V are such single points on r²SCAN+rVV10's structures, and not those methods' own minima or saddles. RPBE has no dispersion term, so can put a state that dispersion binds, as it does a large adsorbed molecule, far too high.", "search": "Each changed surface was searched with the potential PET-MAD-S 1.6, learned from r²SCAN without spin, with D3(BJ) added, in 432 relaxations from random starts, short hot dynamics, ligands placed anew, hops of anions and hops of protons. Only forms in which every ligand is whole and bonded to the reacting atom, and no other metal atom has moved by over 1.6 Å, were counted. Those counts include a deeper search, from new starts and with more moves of anions, for the surface with 1 HCOO on its Hf atom and 1 H on its O atoms. Molecules' shapes and spins were searched with the learned potential OrbMol-v2. DFT relaxed the lowest one or few of each, and its own lowest is given. A lower form may exist."}, "known_errors": ["This sort missed our check against whether acetylacetone etches oxide powders continuously, a little or not at all, which tests only an order. Over 9 cases, the energy of an atom's whole removal from one flat face in r²SCAN+rVV10 put 7 of 20 like pairs (35%) in the measured order, where the mark was 75% and chance gives 50%. So these energies alone don't tell which oxides an acid etches. No other acid was tested. Split afterwards, 4 of 6 pairs of one valence were right, but only 3 of the other 14. The likely reason is that these energies lack the entropy of the gas that is used up, and so favour a metal that takes more ligands.", "A search with twice the effort and another seed led DFT to a form of one of the changed surfaces over 0.1 eV lower in 11 of 46 repeated cases (by up to 1.33 eV). Those repeats were made without any deeper search. On halides, slabs with 1.5 to 2.1 times the atoms changed 12 cases' energies by 0.076 eV on average (2.1% of their mean size), and by at most 0.22. VASP, on the same structures and where it found the same total moments, changed 26 cases' energies by 0.035 eV on average (1.3% of their mean size), and by at most 0.18. A finer k-mesh changed 24 cases' energies by 0.007 eV on average (0.2% of their mean size), and by at most 0.08.", "With two or more ligands on the atom, one search alone can miss a far lower form. ", "Molecules and crystals passed our check of the changes between like cases, against measured or tabulated enthalpies, which include the vibrations that these energies lack. r²SCAN+rVV10's mean errors, with their shares of the enthalpies' mean size, were 0.17 eV (5%) for 19 sublimations of halides, 0.10 eV (9%) for 13 gaseous dimers and adducts, 0.31 eV (33%) for 9 gas reactions that each exchange two to four F for Cl (half of it from InF₃ alone) and 0.33 eV (35%) for 4 reactions that form gaseous acetylacetonates. In the first two groups its values mostly lie above the enthalpies. On r²SCAN+rVV10's structures the four shares were 4, 8, 50 and 52% in HSE06-D3(BJ); 11, 10, 39 and 46% in rev-vdW-DF2; 43, 42, 41 and 53% in RPBE; 4, 5, 35 and 24% in ωB97M-V.", "Energies are electronic ones, extrapolated to no smearing, with no zero-point, thermal or entropy terms and no spin–orbit coupling. They hold for this slab and coverage, and the slab's size wasn't varied for this case.", "These are differences between minima. No barrier was calculated, nor any decomposition of the ligands, and each gas is the one written molecule, though some would condense or form larger ones."], "values": [{"quantity": "energy to take up the last ligand from its acid", "definition": "[the starting surface] + HCOOH → [the surface with 1 HCOO on its Hf atom and 1 H on its O atoms]", "eV": {"r²SCAN+rVV10": -2.95, "HSE06-D3(BJ)": -2.83, "rev-vdW-DF2": -2.55, "RPBE": -1.6, "ωB97M-V": -3.02}, "agreement": "The 4 methods with dispersion agree on the sign, and span 0.47 eV, or 16% of r²SCAN+rVV10's value. RPBE, without dispersion, has the same sign as r²SCAN+rVV10."}], "states": {"about": "All of these are r²SCAN+rVV10's, unless a key names another method. An atom's number is its place in the cell, and a bonded neighbour is any atom within about 1.3 times the sum of the covalent radii. A slab's gap and edges are those of the whole thin slab at its k-points, surface states and underside included, so they aren't the material's own. The dipole is the whole cell's, and is positive where its positive end is on top. Numbers differ from state to state. Positions are those of the reacting atom, its ligands and their bonded neighbours, or of the atoms around a vacancy, with the vacuum along +z.", "each": [{"state": "the starting surface", "formula": "Hf₃₆O₇₂", "bonded_neighbours_Å": {"Hf99": "O106 1.97, O75 1.99, O96 2.11, O78 2.24, O102 2.26, O105 2.26"}, "bonds_that_tie_it_to_the_surface_Å": {"Hf99": [1.97, 1.99, 2.11, 2.24, 2.26, 2.26]}, "bader_charges_e": {"Hf99": 2.69}, "gap_eV": {"r²SCAN+rVV10": 4.56, "HSE06-D3(BJ)": 5.67}, "band_edges_from_the_vacuum_eV": {"r²SCAN+rVV10": {"highest_filled": -6.86, "lowest_empty": -2.3}, "HSE06-D3(BJ)": {"highest_filled": -7.54, "lowest_empty": -1.87}}, "dipole_e_Å": 0.0, "positions_Å": "O75 -0.26 2.71 12.28; O78 -3.05 3.57 12.62; O96 0.09 5.15 13.83; Hf99 -1.19 3.47 13.87; O102 -2.40 1.60 14.22; O105 -2.34 5.36 14.33; O106 0.33 2.60 14.77"}, {"state": "the surface with 1 HCOO on its Hf atom and 1 H on its O atoms", "formula": "Hf₃₆CH₂O₇₄", "other_starts_relaxed_by_dft_lie_higher_by_eV": [0.2], "bonded_neighbours_Å": {"Hf99": "O75 2.08, O96 2.10, O78 2.13, O106 2.17, O109 2.20, O105 2.20, O102 2.25", "H113": "O106 0.96"}, "bonds_that_tie_it_to_the_surface_Å": {"Hf99": [2.08, 2.1, 2.13, 2.17, 2.2, 2.25]}, "ligands'_bonds_to_metal_atoms_Å": ["HCOO: O109–Hf99 2.20, O111–Hf89 2.18"], "rise_from_its_starting_place_Å": 0.05, "bader_charges_e": {"Hf99": 2.77, "O109": -1.27, "O111": -1.29, "sum over the ligands": -0.75}, "gap_eV": {"r²SCAN+rVV10": 4.54, "HSE06-D3(BJ)": 5.68}, "band_edges_from_the_vacuum_eV": {"r²SCAN+rVV10": {"highest_filled": -6.43, "lowest_empty": -1.89}, "HSE06-D3(BJ)": {"highest_filled": -7.11, "lowest_empty": -1.43}}, "dipole_e_Å": 0.31, "positions_Å": "O75 -0.22 2.68 12.35; O78 -3.01 3.57 12.67; Hf89 -4.23 2.02 13.46; O96 0.09 5.13 13.84; Hf99 -1.28 3.53 13.92; O102 -2.22 1.50 14.05; O105 -2.34 5.43 14.26; O106 0.47 2.64 14.84; O109 -1.97 3.35 16.00; C110 -3.15 3.05 16.30; O111 -4.08 2.79 15.49; H112 -3.40 3.02 17.37; H113 0.39 2.20 15.69"}, {"state": "HCOOH", "formula": "CH₂O₂", "bonded_neighbours_Å": {"H1": "O2 0.97"}, "bader_charges_e": {"H1": 0.59, "O4": -1.21}}]}, "run_times": ["r²SCAN+rVV10 relaxation in our DFT code, with the learned potential PET-MAD choosing the steps, 3 runs (108 to 113 atoms): 40 to 87 s each on 16 vCPUs (AMD EPYC, Intel Xeon).", "r²SCAN+rVV10 single point in our DFT code, with a search for lower electronic states, 3 runs (108 to 113 atoms): 88 to 208 s each on 16 vCPUs (AMD EPYC).", "search for low forms with the learned potential PET-MAD and D3(BJ), 3 runs (111 to 113 atoms): 1,664 to 2,294 s each on 16 vCPUs (AMD EPYC, Intel Xeon).", "search for low forms with the learned potential PET-MAD and D3(BJ), 2 runs (108 to 111 atoms): 1,807 to 2,414 s each on 32 vCPUs (AMD EPYC).", "rev-vdW-DF2 single point in our DFT code, with a search for lower electronic states, 2 runs (108 to 113 atoms): 42 to 88 s each on 16 vCPUs (AMD EPYC, Intel Xeon).", "RPBE single point in our DFT code, with a search for lower electronic states, 2 runs (108 to 113 atoms): 43 to 226 s each on 16 vCPUs (AMD EPYC, Intel Xeon).", "HSE06-D3(BJ) single point in our DFT code, with a search for lower electronic states, 2 runs (108 to 113 atoms): 19 s each on one H200.", "ωB97M-V single point in our DFT code, with a search for lower electronic states, 2 runs (108 to 113 atoms): 45 to 61 s each on one H200.", "search for a molecule's low forms with the learned potential OrbMol-v2 (5 atoms): 11 s on 8 vCPUs (AMD EPYC).", "r²SCAN+rVV10 relaxation of a molecule in our DFT code, with the learned potential OrbMol-v2 choosing the steps (5 atoms): 16 s on 16 vCPUs (AMD EPYC).", "r²SCAN+rVV10 single point of a molecule in our DFT code, with a search for lower electronic states (5 atoms): 40 s on 8 vCPUs (AMD EPYC).", "rev-vdW-DF2 single point of a molecule in our DFT code, with a search for lower electronic states (5 atoms): 21 s on 8 vCPUs (AMD EPYC).", "RPBE single point of a molecule in our DFT code, with a search for lower electronic states (5 atoms): 13 s on 8 vCPUs (AMD EPYC).", "HSE06-D3(BJ) single point of a molecule in our DFT code, with a search for lower electronic states (5 atoms): 28 s on 8 vCPUs (AMD EPYC).", "ωB97M-V single point of a molecule in our DFT code, with a search for lower electronic states (5 atoms): 72 s on 8 vCPUs (AMD EPYC)."]}